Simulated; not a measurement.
{"material": "amorphous Si₀.₇Zr₀.₃O₂ on monolayer WS₂", "family": "amorphous insulators on monolayer channels", "design": {"channel": "WS2", "host": "Si", "guest": "Zr", "share": 0.3, "nitrogen": 0}, "what": "one periodic stack of amorphous Si₀.₇Zr₀.₃O₂ and monolayer WS₂, with two interfaces", "formula": "W12Zr12H8O84S24Si28", "method": "A stack is periodic, with one perfect trigonal prismatic sheet of 12 formula units between the two faces of a film of the insulator. The film was melted and quenched alone by the learned potential PET-MAD, with every mass set to 25 u, and four hydrogens on each face, which extra anions balance (two H₂O in an oxide). Restraints kept it within 21 Å, the anions apart, and each hydrogen on an anion near its face. That potential, with D3's dispersion, laid the sheet on the film and set the stack's height. Then r²SCAN+rVV10 relaxed its atoms for up to about eight steps at Γ, and r²SCAN at one other k-point lined up the sheet and the film's middle by the potentials at their atoms. The insulator's edges are medians over 6 cells of the glass alone, which PET-MAD quenched and r²SCAN relaxed. They are from PBE0 with 1/ε∞ of exact exchange, in one snapshot of PET-MAD's zero-point and 300 K vibrations. The sheet is cut from the 2H crystal, as r²SCAN+rVV10 relaxes that. Its edges are the free sheet's in HSE06, each moved as spin–orbit coupling moves r²SCAN's. The code is our DFT code, but for the crystal, the spin–orbit shifts and the glass's ε∞, which are VASP's.", "check_against_measurements": {"summary": "This method failed its check, against 20 barriers for holes by photoemission on MoS₂ and WS₂ of one or more layers. A change of insulator was 1.31 eV off (root mean square), where 0.5 was allowed and predicting no change gives 1.28. The values were 1.0 eV off, and the worst, one each of TiO₂ and ZnO, 2.5 eV. Three changes of channel on silica were 0.95 eV off, against 0.57. Six conduction edges by internal photoemission were from 0.4 eV too low to 1.4 eV too high. These figures are from before hydrogen was tethered to the anions in the melt. The channel's gap, which the barrier for electrons subtracts, is unchecked, as are the density, the permittivity and the bonds.", "properties": {}}, "caveats": ["The barriers rest on the dipoles of the film's faces, which the potential and the assumed amount of hydrogen set, and the standard errors leave that out. The potential feels no long-range field, and nothing keeps a film unpolarised. So a stack's barriers are for the film's middle, between faces whose own can differ by 2 eV. An insulator that is grown on a sheet may meet it quite differently, and its screening of the sheet's gap isn't included.", "A stack has a gap if r²SCAN gives it over 0.3 eV at its one k-point. The others are averaged in, and the mean is unsound if they are the majority.", "By our own rule, a cell is partly crystallised if its cations' strongest Bragg peak is over half a perfect crystal's. Glassy ones have 0.15 to 0.4 of it, and some lie between.", "The hybrid's gaps of these glasses can miss those of real films by about 2 eV either way. Silica's is 9.9 eV against a measured 8.9 (Afanas'ev and Stesmans, 2000).", "The quick quench leaves defects in some films, such as molecules of water, or silicon with under four anions."], "against_photoemission": "This very pair wasn't compared. In the check's SiO₂ on monolayer WS₂, the barrier for holes is 0.97 eV above one group's measured value. In the check's SiO₂ on multilayer WS₂, the insulator's conduction edge over the channel's valence edge is 0.59 eV above one group's measured value, and the barrier for holes is 0.85 eV above one group's measured value. This design may miss by another amount.", "this_stack": {"electron_barrier_ev": 2.013, "hole_barrier_ev": 4.085, "r2scan_gap_at_one_k_point_ev": 2.496}, "mean_of_all_stacks": {"electron_barrier_ev": 2.302, "hole_barrier_ev": 3.799, "percent_with_a_gap": 100.0}, "partly_crystallised": false, "strongest_bragg_peak_of_the_cations": 0.161, "closest_pair_across_without_hydrogen": {"atoms": "S–O", "angstrom": 3.05}, "hydrogens_on_no_anion": 0, "oxygens_with_two_or_more_hydrogens": 0, "silicons_with_under_four_anions": 0, "quench_ps": 14.1, "structure_from_learned_potential": {"lattice_angstrom": [[10.97, 0.0, 0.0], [-5.485, 9.5, 0.0], [0.0, 0.0, 28.335]], "sites_fractional": [["W", 0.1636, 0.672, 0.0471], ["S", 0.8312, 0.3393, 0.9922], ["S", 0.8295, 0.3402, 0.1023], ["W", 0.3304, 0.0064, 0.047], ["S", 0.998, 0.6729, 0.9918], ["S", 0.9977, 0.6725, 0.1019], ["W", 0.1635, 0.1723, 0.0475], ["S", 0.8312, 0.84, 0.992], ["S", 0.8298, 0.8386, 0.1023], ["W", 0.3306, 0.5067, 0.0475], ["S", 0.9981, 0.1731, 0.9923], ["S", 0.9976, 0.1726, 0.1027], ["W", 0.4977, 0.8395, 0.0469], ["S", 0.1633, 0.5044, 0.9927], ["S", 0.1642, 0.5068, 0.1026], ["W", 0.4973, 0.3391, 0.047], ["S", 0.1638, 0.0062, 0.9923], ["S", 0.1646, 0.0063, 0.1023], ["W", 0.6638, 0.6735, 0.0468], ["S", 0.3303, 0.34, 0.9928], ["S", 0.3317, 0.3401, 0.1023], ["W", 0.8312, 0.0064, 0.0473], ["S", 0.4964, 0.6721, 0.9918], ["S", 0.4975, 0.6739, 0.1018], ["W", 0.6639, 0.1728, 0.0471], ["S", 0.3305, 0.8396, 0.9922], ["S", 0.3307, 0.8396, 0.1019], ["W", 0.8314, 0.5065, 0.0468], ["S", 0.4971, 0.1727, 0.9919], ["S", 0.497, 0.1729, 0.102], ["W", 0.9973, 0.8392, 0.0473], ["S", 0.6638, 0.506, 0.9917], ["S", 0.6642, 0.5068, 0.1009], ["W", 0.997, 0.3387, 0.0477], ["S", 0.6648, 0.0067, 0.992], ["S", 0.6636, 0.0063, 0.1022], ["Zr", 0.231, 0.2528, 0.3696], ["Zr", 0.7002, 0.335, 0.5053], ["Si", 0.5499, 0.4254, 0.7086], ["Zr", 0.6332, 0.0201, 0.6674], ["O", 0.2755, 0.1239, 0.3318], ["O", 0.4407, 0.1337, 0.4159], ["O", 0.2287, 0.9382, 0.7366], ["O", 0.6766, 0.8141, 0.2537], ["Si", 0.5469, 0.2604, 0.6211], ["Si", 0.8564, 0.5715, 0.7181], ["Si", 0.5807, 0.2057, 0.7712], ["O", 0.468, 0.2743, 0.4961], ["O", 0.1074, 0.1778, 0.6549], ["Si", 0.4263, 0.9836, 0.4054], ["O", 0.4158, 0.6013, 0.2642], ["O", 0.6579, 0.3749, 0.4366], ["O", 0.9043, 0.3927, 0.5501], ["Zr", 0.9983, 0.5081, 0.6123], ["Si", 0.6973, 0.9171, 0.5662], ["O", 0.6291, 0.9213, 0.5156], ["O", 0.6109, 0.3547, 0.2014], ["O", 0.6285, 0.5966, 0.5903], ["O", 0.0728, 0.1822, 0.8511], ["Zr", 0.2816, 0.1446, 0.5327], ["O", 0.28, 0.1761, 0.896], ["O", 0.8916, 0.4949, 0.6758], ["O", 0.9288, 0.001, 0.4549], ["O", 0.9342, 0.5125, 0.848], ["O", 0.3028, 0.6056, 0.7072], ["O", 0.7965, 0.1166, 0.4093], ["Zr", 0.1957, 0.3798, 0.6608], ["O", 0.5272, 0.3063, 0.7461], ["O", 0.5027, 0.3498, 0.6567], ["O", 0.9664, 0.7319, 0.7288], ["O", 0.6534, 0.3758, 0.5792], ["Si", 0.6889, 0.9918, 0.3748], ["O", 0.3939, 0.3426, 0.4132], ["Zr", 0.0934, 0.6618, 0.3263], ["O", 0.6941, 0.626, 0.41], ["O", 0.2602, 0.3985, 0.3255], ["O", 0.6514, 0.8441, 0.3994], ["O", 0.8821, 0.9229, 0.6485], ["O", 0.7696, 0.7736, 0.3337], ["O", 0.7276, 0.037, 0.6051], ["Si", 0.3553, 0.5667, 0.3187], ["O", 0.7573, 0.0042, 0.3227], ["O", 0.3867, 0.9156, 0.5451], ["O", 0.4131, 0.5626, 0.6386], ["O", 0.272, 0.5576, 0.8043], ["Si", 0.6701, 0.5181, 0.2138], ["O", 0.3403, 0.3437, 0.8201], ["O", 0.6068, 0.1346, 0.5064], ["Si", 0.7301, 0.5482, 0.5683], ["O", 0.5581, 0.7861, 0.5911], ["O", 0.9011, 0.4445, 0.4664], ["O", 0.4368, 0.9124, 0.4541], ["O", 0.1092, 0.8822, 0.6539], ["O", 0.2202, 0.8276, 0.8189], ["Si", 0.8353, 0.3898, 0.8127], ["O", 0.1599, 0.6901, 0.6062], ["O", 0.1621, 0.4409, 0.5932], ["O", 0.1858, 0.049, 0.4747], ["O", 0.0743, 0.2393, 0.4089], ["O", 0.9979, 0.558, 0.2712], ["O", 0.3977, 0.5463, 0.5443], ["O", 0.2149, 0.2784, 0.5407], ["Si", 0.6487, 0.709, 0.3748], ["Zr", 0.9052, 0.3203, 0.7253], ["Si", 0.7924, 0.894, 0.2958], ["O", 0.9312, 0.2274, 0.4872], ["O", 0.7072, 0.5593, 0.706], ["O", 0.7488, 0.5491, 0.5124], ["O", 0.8245, 0.8848, 0.5572], ["Si", 0.2786, 0.9747, 0.7911], ["Si", 0.4861, 0.2856, 0.4378], ["O", 0.8218, 0.458, 0.7607], ["Si", 0.2262, 0.1961, 0.8441], ["O", 0.4935, 0.6179, 0.352], ["O", 0.0157, 0.3765, 0.6604], ["O", 0.1517, 0.4725, 0.5033], ["Zr", 0.1453, 0.6302, 0.8341], ["O", 0.4486, 0.0602, 0.7884], ["O", 0.2736, 0.8961, 0.3786], ["Si", 0.9662, 0.0562, 0.6831], ["O", 0.5767, 0.8047, 0.6932], ["Si", 0.9818, 0.3889, 0.5001], ["O", 0.0758, 0.5478, 0.7551], ["Si", 0.5715, 0.6469, 0.2465], ["O", 0.9769, 0.7856, 0.4567], ["Si", 0.9343, 0.146, 0.4394], ["Si", 0.4627, 0.6443, 0.6923], ["O", 0.5856, 0.5973, 0.192], ["Zr", 0.2879, 0.9013, 0.6067], ["Si", 0.0823, 0.8881, 0.7104], ["Si", 0.0419, 0.9493, 0.4459], ["O", 0.6394, 0.2031, 0.6442], ["O", 0.135, 0.3548, 0.7329], ["O", 0.8818, 0.6367, 0.5945], ["Zr", 0.8457, 0.5926, 0.4323], ["O", 0.4302, 0.9332, 0.6532], ["O", 0.0883, 0.9871, 0.3898], ["O", 0.8382, 0.6014, 0.2004], ["O", 0.2168, 0.0669, 0.8133], ["O", 0.9072, 0.2982, 0.7957], ["O", 0.6376, 0.5498, 0.2678], ["O", 0.4039, 0.1478, 0.5937], ["O", 0.9501, 0.9712, 0.2751], ["O", 0.6771, 0.1747, 0.7336], ["O", 0.5472, 0.0009, 0.3692], ["O", 0.2176, 0.6493, 0.8976], ["O", 0.8628, 0.1158, 0.6999], ["O", 0.9574, 0.5969, 0.3785], ["Si", 0.2037, 0.5173, 0.7527], ["Zr", 0.9568, 0.8562, 0.5982], ["Si", 0.4979, 0.6229, 0.5886], ["O", 0.2636, 0.64, 0.3302], ["O", 0.0267, 0.9969, 0.724], ["Si", 0.1892, 0.9662, 0.3511], ["O", 0.105, 0.8485, 0.3116], ["O", 0.6681, 0.2825, 0.82], ["O", 0.4611, 0.507, 0.7184], ["O", 0.1446, 0.9599, 0.5671], ["Si", 0.5095, 0.9643, 0.5059], ["Si", 0.231, 0.4325, 0.5437], ["H", 0.005, 0.9259, 0.2825], ["H", 0.6748, 0.3324, 0.1855], ["H", 0.9434, 0.5635, 0.2454], ["H", 0.8823, 0.7023, 0.1981], ["H", 0.0295, 0.2083, 0.8265], ["H", 0.3258, 0.2608, 0.9145], ["H", 0.3226, 0.422, 0.8198], ["H", 0.2853, 0.7227, 0.9175]]}, "structure_after_r2scan": {"lattice_angstrom": [[10.97, 0.0, 0.0], [-5.485, 9.5, 0.0], [0.0, 0.0, 28.335]], "sites_fractional": [["W", 0.1505, 0.6625, 0.0488], ["S", 0.8181, 0.3293, 0.9929], ["S", 0.8171, 0.3299, 0.1038], ["W", 0.3171, 0.9968, 0.0486], ["S", 0.985, 0.6636, 0.993], ["S", 0.9833, 0.6625, 0.1038], ["W", 0.1504, 0.1627, 0.0488], ["S", 0.8177, 0.83, 0.9931], ["S", 0.8169, 0.8291, 0.104], ["W", 0.3174, 0.4973, 0.049], ["S", 0.9844, 0.1631, 0.9933], ["S", 0.984, 0.1627, 0.1042], ["W", 0.4846, 0.8301, 0.0485], ["S", 0.1502, 0.4955, 0.9936], ["S", 0.1506, 0.4963, 0.1044], ["W", 0.4841, 0.3294, 0.0482], ["S", 0.1504, 0.9964, 0.9932], ["S", 0.1506, 0.9962, 0.1042], ["W", 0.6503, 0.6632, 0.0483], ["S", 0.317, 0.3308, 0.9939], ["S", 0.3181, 0.33, 0.1041], ["W", 0.8177, 0.9965, 0.0486], ["S", 0.4834, 0.6631, 0.993], ["S", 0.4845, 0.6643, 0.1039], ["W", 0.6509, 0.1631, 0.0483], ["S", 0.3175, 0.8301, 0.9937], ["S", 0.3177, 0.8299, 0.1039], ["W", 0.8177, 0.4962, 0.048], ["S", 0.4838, 0.1626, 0.9929], ["S", 0.4845, 0.1633, 0.1038], ["W", 0.9842, 0.8298, 0.0485], ["S", 0.6507, 0.4964, 0.9927], ["S", 0.6508, 0.4959, 0.1028], ["W", 0.9842, 0.3294, 0.0489], ["S", 0.6514, 0.9966, 0.9931], ["S", 0.651, 0.9968, 0.1039], ["Zr", 0.2393, 0.2565, 0.3675], ["Zr", 0.707, 0.3386, 0.5044], ["Si", 0.5576, 0.4323, 0.7073], ["Zr", 0.6423, 0.0272, 0.6664], ["O", 0.285, 0.1259, 0.3314], ["O", 0.4451, 0.1375, 0.4179], ["O", 0.2371, 0.9461, 0.7354], ["O", 0.6982, 0.8139, 0.2531], ["Si", 0.5548, 0.267, 0.62], ["Si", 0.8645, 0.5785, 0.7169], ["Si", 0.5881, 0.2123, 0.77], ["O", 0.4756, 0.2827, 0.4959], ["O", 0.1123, 0.1831, 0.6532], ["Si", 0.4308, 0.9881, 0.4061], ["O", 0.4297, 0.6239, 0.2674], ["O", 0.6642, 0.3794, 0.436], ["O", 0.9114, 0.3983, 0.5484], ["Zr", 0.0046, 0.5134, 0.6111], ["Si", 0.7087, 0.9268, 0.5655], ["O", 0.6369, 0.9265, 0.5151], ["O", 0.5288, 0.3128, 0.2153], ["O", 0.6313, 0.5987, 0.5876], ["O", 0.0806, 0.1907, 0.8486], ["Zr", 0.2884, 0.1516, 0.5319], ["O", 0.2866, 0.1848, 0.894], ["O", 0.9001, 0.5021, 0.6747], ["O", 0.9339, 0.0065, 0.4528], ["O", 0.9427, 0.5197, 0.8466], ["O", 0.309, 0.6099, 0.7054], ["O", 0.8061, 0.1268, 0.4071], ["Zr", 0.2018, 0.3857, 0.6592], ["O", 0.5348, 0.3125, 0.7446], ["O", 0.5104, 0.3568, 0.6554], ["O", 0.9741, 0.7394, 0.7277], ["O", 0.6625, 0.3823, 0.5783], ["Si", 0.6931, 0.9989, 0.3747], ["O", 0.4005, 0.3477, 0.4117], ["Zr", 0.0905, 0.6579, 0.3252], ["O", 0.696, 0.6336, 0.4134], ["O", 0.2724, 0.4052, 0.3239], ["O", 0.6568, 0.8541, 0.4012], ["O", 0.8871, 0.9266, 0.6479], ["O", 0.7725, 0.7774, 0.3364], ["O", 0.7393, 0.0485, 0.6036], ["Si", 0.3621, 0.5754, 0.3204], ["O", 0.7539, 0.0033, 0.322], ["O", 0.3945, 0.9185, 0.5454], ["O", 0.4205, 0.5697, 0.6372], ["O", 0.2783, 0.5625, 0.8025], ["Si", 0.6322, 0.4796, 0.2205], ["O", 0.3453, 0.3458, 0.8153], ["O", 0.6114, 0.1384, 0.5058], ["Si", 0.737, 0.5542, 0.5669], ["O", 0.572, 0.7961, 0.5916], ["O", 0.9071, 0.4492, 0.4647], ["O", 0.4418, 0.9146, 0.4543], ["O", 0.1178, 0.8922, 0.6531], ["O", 0.2293, 0.832, 0.817], ["Si", 0.8435, 0.3969, 0.8115], ["O", 0.1651, 0.6967, 0.6061], ["O", 0.1691, 0.4505, 0.5919], ["O", 0.1911, 0.0593, 0.4735], ["O", 0.0837, 0.2454, 0.4073], ["O", 0.9928, 0.5456, 0.272], ["O", 0.4046, 0.5619, 0.5428], ["O", 0.2279, 0.2906, 0.5408], ["Si", 0.6518, 0.7166, 0.3777], ["Zr", 0.9117, 0.3277, 0.7237], ["Si", 0.7999, 0.8978, 0.2977], ["O", 0.9398, 0.2334, 0.4856], ["O", 0.7152, 0.5654, 0.7043], ["O", 0.7569, 0.5535, 0.5112], ["O", 0.836, 0.8945, 0.5562], ["Si", 0.2864, 0.9803, 0.7902], ["Si", 0.4923, 0.2919, 0.4374], ["O", 0.829, 0.4649, 0.7595], ["Si", 0.2329, 0.202, 0.8421], ["O", 0.4952, 0.6262, 0.3559], ["O", 0.0202, 0.3795, 0.6584], ["O", 0.1588, 0.4794, 0.5016], ["Zr", 0.1544, 0.6352, 0.8338], ["O", 0.4565, 0.0666, 0.7874], ["O", 0.2784, 0.9006, 0.38], ["Si", 0.972, 0.0617, 0.6819], ["O", 0.5838, 0.8113, 0.6921], ["Si", 0.9888, 0.3947, 0.4984], ["O", 0.0815, 0.5518, 0.7524], ["Si", 0.5793, 0.6491, 0.249], ["O", 0.9848, 0.7929, 0.4569], ["Si", 0.9423, 0.1528, 0.4374], ["Si", 0.4699, 0.6505, 0.6911], ["O", 0.5809, 0.5854, 0.1961], ["Zr", 0.2951, 0.9072, 0.6066], ["Si", 0.0901, 0.8959, 0.7096], ["Si", 0.0481, 0.9557, 0.4446], ["O", 0.6475, 0.2097, 0.6431], ["O", 0.1412, 0.36, 0.7308], ["O", 0.8878, 0.6431, 0.5934], ["Zr", 0.8497, 0.5996, 0.4328], ["O", 0.4384, 0.9403, 0.6527], ["O", 0.0932, 0.9894, 0.3883], ["O", 0.7916, 0.5179, 0.2053], ["O", 0.2232, 0.0705, 0.8127], ["O", 0.9153, 0.3055, 0.794], ["O", 0.6248, 0.539, 0.2734], ["O", 0.4121, 0.1543, 0.5926], ["O", 0.9634, 0.9903, 0.2828], ["O", 0.6848, 0.1816, 0.7323], ["O", 0.5524, 0.0097, 0.3696], ["O", 0.2261, 0.6541, 0.8965], ["O", 0.8693, 0.1218, 0.6986], ["O", 0.9575, 0.6035, 0.378], ["Si", 0.2096, 0.522, 0.751], ["Zr", 0.9659, 0.8634, 0.5975], ["Si", 0.5056, 0.6324, 0.5874], ["O", 0.2625, 0.64, 0.3321], ["O", 0.0339, 0.0043, 0.723], ["Si", 0.1954, 0.9672, 0.3503], ["O", 0.1131, 0.849, 0.3107], ["O", 0.6763, 0.2891, 0.8185], ["O", 0.4701, 0.5148, 0.7173], ["O", 0.1536, 0.9663, 0.566], ["Si", 0.5157, 0.9676, 0.5058], ["Si", 0.2395, 0.4433, 0.5425], ["H", 0.0153, 0.9407, 0.2798], ["H", 0.5518, 0.2607, 0.1933], ["H", 0.9187, 0.5184, 0.2489], ["H", 0.8472, 0.6025, 0.1872], ["H", 0.0362, 0.214, 0.8236], ["H", 0.3116, 0.2604, 0.9161], ["H", 0.3324, 0.4268, 0.8172], ["H", 0.286, 0.722, 0.9196]]}, "definitions": "The barrier for holes is the channel's valence edge less the insulator's, and that for electrons is the insulator's conduction edge less the channel's. By our own rule, the glass's valence edge passes over one filled level for every 20 anions, which in oxides usually puts it 0.2 to 0.7 eV under the highest, and with nitrogen can put it further. Its conduction edge passes over up to as many empty levels that are spread over fewer than ten atoms.", "run_times": ["r²SCAN and HSE06 on the channel in our DFT code, 2 runs (3 to 12 atoms): 22 to 28 s each on 16 vCPUs (AMD EPYC, Intel Xeon).", "melt, quench and vibrations of the glass with PET-MAD, 6 runs (111 atoms): 1,100 to 2,789 s each on 4 vCPUs (AMD EPYC, Intel Xeon).", "r²SCAN relaxation of the glass in our DFT code, 6 runs (111 atoms): 137 to 367 s each on 16 vCPUs (AMD EPYC, Intel Xeon).", "levels of the glass in our DFT code, once with HSE06 and twice with dielectric-dependent PBE0, 6 runs (111 atoms): 236 to 490 s each on 16 vCPUs (AMD EPYC, Intel Xeon).", "melt and quench of the film with PET-MAD, 16 runs (132 atoms): 725 to 1,643 s each on 4 vCPUs (AMD EPYC, Intel Xeon).", "relaxation of the sheet on the film with PET-MAD and D3, 16 runs (168 atoms): 282 to 902 s each on 4 vCPUs (AMD EPYC, Intel Xeon).", "r²SCAN+rVV10 relaxation of the stack in our DFT code, 16 runs (168 atoms): 51 to 141 s each on 16 vCPUs (AMD EPYC, Intel Xeon)."]}